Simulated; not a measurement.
{"formula": "Sc2PTe2", "space_group": "R-3m", "property": "relaxed structure and formation energy", "method": {"name": "r²SCAN+rVV10", "program": "dft", "known_error": "On layered crystals in our tests, it missed measured formation enthalpies by 0.08 eV per atom and volumes by 1.9% on average. Its competing phases and elements may have used any of our builds. Put on one zero, their energies agreed within 0.13 meV per atom in nine of ten, but about one magnetic run in fifty ended in another state."}, "notes": ["A learned potential took the relaxation's first steps, and DFT finished it. No distortion of lower symmetry was looked for, except any that an order of spins or orbitals brings, so the crystal may be unstable against one.", "The values with spin–orbit coupling rest on a further run, with no atom moved. All the others leave it out.", "The hull is built from a list of measured and predicted phases of these elements, in the same method. Most of those were relaxed by a learned potential and then loosely by DFT, which in a few left the potential's cell as it was.", "In our tests the cohesive energies of 22 transition metals missed by 0.4 eV per atom on average, and a compound carries its elements' errors in proportion.", "The states at the Fermi level are averaged over about 0.1 eV.", "The formation energy is relative to hcp Sc (ferromagnetic in r²SCAN+rVV10, unlike the real metal; the moments lower that metal by about 40 meV per Sc atom), black P (measured enthalpies usually start from red P or else from white P, which lies higher) and trigonal Te.", "Our list of phases has no other structure of this formula, so none was compared."], "values": {"formation_energy_eV_per_atom": -1.292, "energy_above_hull_meV_per_atom": 125, "cohesive_energy_eV_per_atom": 4.69, "band_gap_eV": 0.0, "states_at_fermi_level_per_eV_per_atom": 0.47, "unenhanced_sommerfeld_coefficient_mJ_per_K2_per_mol_of_atoms": 1.11, "density_g_per_cm3": 4.94, "volume_Å3_per_atom": 25.27, "magnetic_order": "none", "formation_energy_with_spin_orbit_eV_per_atom": -1.297, "band_gap_with_spin_orbit_eV": 0.0, "states_at_fermi_level_with_spin_orbit_per_eV_per_atom": 0.48, "dimensions_of_bonding": 2, "is_polar": false, "nearest_neighbours_Å": {"Sc–P": 2.66, "Sc–Te": 2.9}, "neighbours": {"Sc": "3 P at 2.66 Å and 3 Te at 2.90 Å [ScP₃Te₃ octahedron, angles 82 to 93°]", "P": "6 Sc at 2.66 Å", "Te": "3 Sc at 2.90 Å"}, "shortest_distances_of_other_pairs_Å": {"Sc–Sc": 3.73}, "lowest_mixture_of_other_formulas": [{"formula": "Sc2Te3", "space_group": "Fddd", "share_of_atoms": 0.667, "formation_energy_eV_per_atom": -1.442, "structure_is_from": "the Materials Project"}, {"formula": "ScP", "space_group": "Fm-3m", "share_of_atoms": 0.267, "formation_energy_eV_per_atom": -1.709, "structure_is_from": "the Materials Project"}, {"formula": "P", "share_of_atoms": 0.067}], "energy_above_that_mixture_meV_per_atom": 125}, "structure": {"cell": {"a": 3.801, "c": 30.294}, "sites": [["Sc", "6c", 0, 0, 0.3832], ["P", "3a", 0, 0, 0], ["Te", "6c", 0, 0, 0.2208]], "relaxed_in": "r²SCAN+rVV10", "before_relaxation": {"source": "a calculated one from the Alexandria database", "space_group": "R-3m", "cell": {"a": 3.801, "c": 31.026}, "sites": [["Sc", "6c", 0, 0, 0.3821], ["P", "3a", 0, 0, 0], ["Te", "6c", 0, 0, 0.2225]]}}, "notes_on_the_results": {"notes": ["Through its 3 P and 3 Te, Sc shares edges with 9 Sc, and corners with 3 Sc (Sc–P–Sc 180°).", "The strongest bonds, judged by their lengths, form layers, and the shortest contact between those is Te–Te at 3.95 Å.", "No lower state came from starting with parallel spins."]}, "run_times": {"relaxation_and_ground_state": ["The learned potential PET-MAD, first guess at the structure, which DFT may not use (5 atoms): 10 s on 4 vCPUs (Intel Xeon).", "r²SCAN+rVV10 single point, 4 runs (5 atoms): from 6 s (338 k-points, light settings) to 10 s (338 k-points, spin-polarised, light settings) on 4 vCPUs (AMD EPYC), summing to 33 s.", "r²SCAN+rVV10 relaxation, 2 runs (5 atoms): 10 s (784 k-points, 6 steps) and 12 s (432 k-points, 7 steps) on 16 vCPUs (AMD EPYC).", "r²SCAN+rVV10 single point with band energies (5 atoms, 432 k-points, bands at 208 k-points): 6 s on 16 vCPUs (AMD EPYC).", "r²SCAN+rVV10 single point with density of states (5 atoms, 169 k-points, 1,352-point k-mesh for the density of states): 11 s on 4 vCPUs (AMD EPYC).", "r²SCAN+rVV10+SOC single point with density of states (5 atoms, 169 k-points, 1,352-point k-mesh for the density of states): 13 s on 16 vCPUs (AMD EPYC).", "Together these used 15 vCPU-minutes."]}}